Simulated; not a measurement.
{"formula": "Cu3P", "space_group": "P6_3cm", "property": "orbital make-up of the electronic states", "method": {"name": "r²SCAN, with Löwdin's projections of the states", "program": "our DFT code", "known_error": "In our tests on 61 crystals, our DFT code and VASP agreed within 0.05 eV on a centre and 1 point on a share nine times in ten, but another choice of orbitals often changes a share by 10 to 60% of itself, and typically moves a centre by 0.1 eV, or by 0.3 for an early metal's d and 0.7 for a metal's p."}, "notes": ["Our DFT code projects the states on free atoms' orbitals, made orthogonal by Löwdin's method, and our own script averages over energy, so counts and shares are approximate.", "A shell's centre is the mean energy of the middle 80% of its filled states, over all its element's atoms, and its marks are the means around their 10% and 90% points. Its count includes its share of the bonds, so a formally empty shell has one too.", "Energies are from the Fermi level, and states are counted down to −12 eV, or −17 for P 3p. A shell may have gaps between its marks, so its centre is a mean and needn't be a level. Weight in a distant band can pull a mark far out, and the centre too.", "Densities of states are of both spins, and are converged to about 5%, except beside narrow peaks and in dips. Those at the Fermi level are averaged over about 0.1 eV, so beside a steep edge they take in its tail.", "The rest of the states lies in shells that aren't named, such as most elements' outer s, or in no orbital, as between the atoms. Most metals' empty p shells aren't projected on, so their neighbours' counts and shares take in part of that weight.", "The remaining notes are on the crystal's structure and ground state.", "A real form can lie above another if it is made at high pressure or temperature. DFT can also misrank two forms, as r²SCAN puts rutile above anatase, and hcp Co above bcc."], "caution": "The crystal's structure or ground state is in some doubt; see the notes after the results.", "values": {"filled_shells": {"Cu 3d": {"electrons_per_atom": 9.7, "centre_eV": -3.75, "lower_mark_eV": -5.3, "upper_mark_eV": -2.5}, "P 3p": {"electrons_per_atom": 4.3, "centre_eV": -5.32, "lower_mark_eV": -8.0, "upper_mark_eV": -1.1}}, "states_at_the_fermi_level_per_eV_per_atom": 0.075, "mean_states_per_eV_per_atom_in_ranges_from_the_fermi_level": {"−1.5 to 0 eV": 0.29, "−0.3 to 0 eV": 0.13, "0 to 0.3 eV": 0.072, "0 to 1.5 eV": 0.22}, "shares_at_the_fermi_level_percent": {"P 3p": 43, "Cu 3d": 31, "the rest": 26}, "states_at_the_fermi_level_per_eV_per_atom_of_its_element": {"Cu 3d": 0.031, "P 3p": 0.13}}, "structure": {"cell": {"a": 6.911, "c": 7.131}, "sites": [["Cu", "2a", 0, 0, 0], ["Cu", "4b", "1/3", "2/3", 0.138], ["Cu", "6c", 0.2725, 0, 0.25], ["Cu", "6c", 0.3827, 0, 0.9014], ["P", "6c", 0.3311, 0, 0.5763]], "relaxed_in": "r²SCAN", "starting_structure": "a calculated one from the Materials Project"}, "ground_state": {"method": "r²SCAN", "program": "our DFT code", "energy_above_hull_meV_per_atom": 50, "magnetic_order": "none"}, "notes_on_the_results": {"notes": ["Within 1.5 eV of the Fermi level the density of states, per eV and atom and averaged over about 0.1 eV, is highest (0.49) at the lower end of that range. Within 1.5 eV of the Fermi level it is lowest (0.056) at +0.10 eV.", "The remaining notes are on the crystal's structure and ground state.", "Another structure of this formula, one built by analogy with a form of Cu₃As, in space group I-43d, lies 39 meV per atom below the crystal."]}, "run_times": {"this_property": ["Our DFT code, r²SCAN single point with density of states (24 atoms, 180 k-points, 1,089-point k-mesh for the density of states): 83 s on 16 vCPUs (AMD EPYC)."]}}